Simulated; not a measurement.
{"subject": "Diffusion of Ag along the Σ3 (112)[1-10] symmetric tilt boundary of Cu (fcc)", "series": ["Solutes and the host's own atoms diffusing along the Σ3 (112)[1-10] symmetric tilt boundary of Cu (fcc), in which the moving element changes", "Diffusion of Ag along grain boundaries of Cu (fcc), in which the boundary changes", "Diffusion of Ag along the Σ3 (112)[1-10] symmetric tilt boundary of metals, in which the host changes"], "method": "Plane-wave PAW r²SCAN, at a cutoff of 450 eV, with no spin–orbit coupling, zero-point energy, tunnelling or entropy. The periodic cell has 232 sites and one defect, 8.0 Å from its images. Its size is fixed, as are the atoms at its second boundary, 21.3 Å away. The perfect crystal's cell has 108 sites, and meshes that are about as dense. A learned potential proposed the defect's forms and the hops between them, some of several atoms at once, within about 4.5 Å of the boundary. An optimiser of ours then relaxed on r²SCAN's forces the forms that might be lowest, and the forms and saddles of the lowest routes, aiming at 0.03 eV/Å, on 6 k-points and with a Gaussian smearing of 0.25 eV. Those runs had no spin. It passed by those of the host's hops that the potential, corrected by the case's DFT results, put about 0.3 eV or more under their route's top. Hops in which atoms pass from site to site in a ring round the cell were left out. Each relaxed hop was traced from end to end, in steps that move no atom by more than about 1 Å, so a short one may have no points but its ends and its top. No frequencies were calculated. Each energy is a single point on 21 k-points, with a search for lower electronic states, extrapolated from a smearing of 0.15 eV. There the program solves a few k-points and interpolates to the rest, and the search's trials take a coarser mesh. The other methods are such single points on r²SCAN's deciding structures, on 21 k-points, scaled to their own volume of Cu: PBEsol (360 eV, lengths × 0.9964) and RPBE (360 eV, lengths × 1.0269). Lengths, charges and moments are r²SCAN's. A route is a chain of hops that carries Ag on without end, at least partly along the named direction, and its migration barrier is its highest point over that defect's lowest form. A guest and its vacancy or extra atom travel together, within about half the cell's width, so routes on which they part are left out. Each activation energy counts from the lowest state in its own cell, so where the boundary binds the mover it can have a higher one than the crystal and still carry more. An activation energy adds the cost of forming that defect from the lowest state of Ag in the same cell, with the host's atoms taken from or given to the perfect crystal.", "known_errors": "In random cases without a gap, a second search, twice as hard and on another potential, changed the easiest direction's value by 0.03 eV on average (2% of the mean value), and by over 0.1 eV in 4 of 32, and the other direction's by 0.02 eV on average (1% of the mean value), and by over 0.1 eV in 3 of 32. In tests, mostly of metals' grain boundaries, a new search in a cell of about twice the area changed the easiest direction's value by 0.15 eV on average (8% of the mean value), and by over 0.1 eV in 7 of 12, and the other direction's by 0.13 eV on average (6% of the mean value), and by over 0.1 eV in 3 of 11. One ordered boundary or interface at 0 K isn't a real one, which is more disordered and has many routes.", "lab_check": "This sort missed its lab check, of activation energies in metals. Differences between guests in one metal were off by 0.41 eV, or 148% of their measured size. Differences between metals' self-diffusion were off by 0.50 eV, or 54% of their measured size. Most guests' measurements are of the triple product, which includes segregation, and were compared with the route's top over the guest in the perfect crystal. The median of three of our higher-energy boundaries stood for a polycrystal. Each was taken in its easiest direction, though a real polycrystal needs the harder ones too.", "clean_boundary": {"method": "r²SCAN", "crystal": "fcc", "sigma": 3, "disorientation_deg": 60.0, "energy_J_m2": 0.657, "excess_volume_A": 0.1, "work_of_separation_J_m2": 2.94, "roomiest_hole_radius_A": 1.91, "roomiest_hole_radius_in_the_bulk_A": 1.79, "repeat_in_coincidence_cells": 1, "found_by": "A search of 1,000 trials on interatomic potentials, ranked by the learned PET-MAD, varied the grains' slide, the boundary's number of atoms and its repeat, at the crystal's composition. r²SCAN relaxed the lowest candidates, and this is the lowest of those that ended soundly, or the simplest that ties with it."}, "doubts": ["Some of these results are doubtful; see the notes after them."], "in_the_perfect_crystal": [{"defect": "Ag on a site", "searched": {"PET-MAD": {"starts": 5, "forms": 1}, "r²SCAN": {"forms": 1}}, "forms": [{"form": "A", "Ag": {"neighbours_A": {"Cu": [2.59, 2.59, 2.59, 2.59, 2.59, 2.59, 2.59, 2.59, 2.59, 2.59, 2.59, 2.59]}, "next_atom_beyond_those_A": 3.57, "Voronoi_volume_A3": 12.3, "from_the_nearest_Cu_site_A": 0.0, "Bader_charge_e": -0.17}, "over_the_lowest_form_eV": {"r²SCAN": 0.0}}], "lowest_form_over_the_lowest_state_of_Ag_here_eV": {"r²SCAN": 0.0, "PBEsol": 0.0, "RPBE": 0.0}}, {"defect": "Ag in place of Cu, with one Cu vacancy", "searched": {"PET-MAD": {"starts": 20, "forms": 6, "paths": 13}, "r²SCAN": {"forms": 2, "paths": 2, "further_tops_looked_at": 1}}, "forms": [{"form": "A", "Ag": {"neighbours_A": {"Cu": [2.55, 2.55, 2.55, 2.55, 2.59, 2.59, 2.63, 2.64, 2.64, 2.64, 2.69]}, "next_atom_beyond_those_A": 3.43, "Voronoi_volume_A3": 13.5, "from_the_nearest_Cu_site_A": 0.14, "Bader_charge_e": -0.15}, "emptiest_Cu_site_before_it_was_emptied": {"neighbours_A": {"Cu": [2.53, 2.53, 2.53, 2.53, 2.53, 2.53, 2.53, 2.53, 2.53, 2.53, 2.53, 2.53]}, "next_atom_beyond_those_A": 3.58, "Voronoi_volume_A3": 11.4}, "nearest_atom_to_that_site_now_A": 2.38, "Ag_to_that_A": 2.38, "over_the_lowest_form_eV": {"r²SCAN": 0.0}}, {"form": "B", "Ag": {"neighbours_A": {"Cu": [2.58, 2.59, 2.59, 2.59, 2.59, 2.59, 2.6, 2.6, 2.6, 2.6, 2.6, 2.6]}, "next_atom_beyond_those_A": 3.56, "Voronoi_volume_A3": 12.3, "from_the_nearest_Cu_site_A": 0.02, "Bader_charge_e": -0.17}, "emptiest_Cu_site_before_it_was_emptied": {"neighbours_A": {"Cu": [2.53, 2.53, 2.53, 2.53, 2.53, 2.53, 2.53, 2.53, 2.53, 2.53, 2.53, 2.53]}, "next_atom_beyond_those_A": 3.58, "Voronoi_volume_A3": 11.4}, "nearest_atom_to_that_site_now_A": 2.45, "Ag_to_that_A": 4.36, "over_the_lowest_form_eV": {"r²SCAN": 0.15}}], "lowest_form_over_the_lowest_state_of_Ag_here_eV": {"r²SCAN": 1.0, "PBEsol": 1.11, "RPBE": 0.87}, "main_hops": [{"hop": 1, "between_forms": ["A", "A"], "atoms_that_move_A": [["Ag", 2.24]], "Ag_at_the_top": {"neighbours_A": {"Cu": [2.44, 2.44, 2.44, 2.44, 2.77, 2.77, 2.77, 2.77]}, "next_atom_beyond_those_A": 3.3, "Voronoi_volume_A3": 15.3, "Bader_charge_e": -0.05}, "top_over_its_two_ends_eV": {"r²SCAN": [0.63, 0.63]}, "top_over_the_lowest_form_eV": {"r²SCAN": 0.63}}, {"hop": 2, "between_forms": ["A", "B"], "atoms_that_move_A": [["Cu", 2.43]], "Cu_at_the_top": {"neighbours_A": {"Cu": [2.34, 2.34, 2.34, 2.34]}, "next_atom_beyond_those_A": 2.72, "Voronoi_volume_A3": 14.4, "Bader_charge_e": 0.08}, "top_over_its_two_ends_eV": {"r²SCAN": [0.8, 0.65]}, "top_over_the_lowest_form_eV": {"r²SCAN": 0.8}}], "lowest_route_in_any_direction": {"hops_in_a_repeat": 7, "repeat_A": 2.53, "highest_hop": 2, "migration_barrier_eV": {"r²SCAN": 0.8, "PBEsol": 0.81, "RPBE": 0.69}}}, {"defect": "Ag as an interstitial, or on a site beside an interstitial Cu atom", "not_calculated": "The learned potential put this defect's forms, and any routes that it found, over 1 eV above another's."}], "at_the_boundary": [{"defect": "Ag on a site", "searched": {"PET-MAD": {"starts": 28, "forms": 12}, "r²SCAN": {"forms": 3}}, "forms": [{"form": "A", "Ag": {"height_A": 0.93, "neighbours_A": {"Cu": [2.53, 2.55, 2.56, 2.59, 2.59, 2.6, 2.6, 2.66, 2.81, 2.81, 2.91, 2.92, 2.99]}, "next_atom_beyond_those_A": 3.45, "Voronoi_volume_A3": 13.4, "from_the_nearest_Cu_site_A": 0.13, "Bader_charge_e": -0.11}, "over_the_lowest_form_eV": {"r²SCAN": 0.0}}], "lowest_form_over_the_lowest_state_of_Ag_here_eV": {"r²SCAN": 0.0, "PBEsol": 0.0, "RPBE": 0.0}}, {"defect": "Ag in place of Cu, with one Cu vacancy", "searched": {"PET-MAD": {"starts": 272, "forms": 260, "paths": 419}, "r²SCAN": {"forms": 24, "paths": 22, "further_tops_looked_at": 5}}, "forms": [{"form": "A", "Ag": {"height_A": 3.17, "neighbours_A": {"Cu": [2.51, 2.53, 2.61, 2.65, 2.65, 2.71, 2.71, 2.72, 2.73, 2.74, 2.78, 2.81]}, "next_atom_beyond_those_A": 3.49, "Voronoi_volume_A3": 14.1, "from_the_nearest_Cu_site_A": 0.21, "Bader_charge_e": -0.11}, "emptiest_Cu_site_before_it_was_emptied": {"height_A": 2.96, "neighbours_A": {"Cu": [2.42, 2.42, 2.43, 2.43, 2.46, 2.46, 2.48, 2.5, 2.5, 2.53, 2.53]}, "next_atom_beyond_those_A": 3.19, "Voronoi_volume_A3": 11.0}, "nearest_atom_to_that_site_now_A": 2.25, "Ag_to_that_A": 2.25, "over_the_lowest_form_eV": {"r²SCAN": 0.0}}, {"form": "B", "Ag": {"height_A": 0.97, "neighbours_A": {"Cu": [2.52, 2.53, 2.59, 2.61, 2.63, 2.66, 2.71, 2.73, 2.79, 2.79, 2.88, 2.98]}, "next_atom_beyond_those_A": 3.37, "Voronoi_volume_A3": 14.3, "from_the_nearest_Cu_site_A": 0.31, "Bader_charge_e": -0.1}, "emptiest_Cu_site_before_it_was_emptied": {"height_A": 0.92, "neighbours_A": {"Cu": [2.42, 2.42, 2.45, 2.45, 2.45, 2.45, 2.49, 2.49, 2.52, 2.53, 2.53, 2.93]}, "next_atom_beyond_those_A": 3.57, "Voronoi_volume_A3": 11.0}, "nearest_atom_to_that_site_now_A": 2.16, "Ag_to_that_A": 2.16, "over_the_lowest_form_eV": {"r²SCAN": 0.01}}, {"form": "C", "Ag": {"height_A": 0.67, "neighbours_A": {"Cu": [2.57, 2.57, 2.63, 2.63, 2.64, 2.69, 2.69, 2.69, 2.69]}, "next_atom_beyond_those_A": 3.01, "Voronoi_volume_A3": 15.0, "from_the_nearest_Cu_site_A": 0.24, "Bader_charge_e": -0.07}, "emptiest_Cu_site_before_it_was_emptied": {"height_A": 0.14, "neighbours_A": {"Cu": [2.41, 2.44, 2.49, 2.49, 2.53, 2.53, 2.54, 2.54, 2.55, 2.55, 2.56]}, "next_atom_beyond_those_A": 3.46, "Voronoi_volume_A3": 11.7}, "nearest_atom_to_that_site_now_A": 2.25, "Ag_to_that_A": 2.26, "over_the_lowest_form_eV": {"r²SCAN": 0.06}}, {"form": "D", "Ag": {"height_A": 0.77, "neighbours_A": {"Cu": [2.53, 2.54, 2.54, 2.59, 2.59, 2.67, 2.67, 2.82, 2.82, 2.93, 2.93, 3.0]}, "next_atom_beyond_those_A": 3.41, "Voronoi_volume_A3": 14.4, "from_the_nearest_Cu_site_A": 0.25, "Bader_charge_e": -0.1}, "emptiest_Cu_site_before_it_was_emptied": {"height_A": 1.11, "neighbours_A": {"Cu": [2.45, 2.45, 2.47, 2.47, 2.48, 2.51, 2.51, 2.53, 2.53, 2.56, 2.56]}, "next_atom_beyond_those_A": 3.45, "Voronoi_volume_A3": 11.6}, "nearest_atom_to_that_site_now_A": 2.34, "Ag_to_that_A": 2.34, "over_the_lowest_form_eV": {"r²SCAN": 0.21}}, {"form": "E", "Ag": {"height_A": 0.92, "neighbours_A": {"Cu": [2.5, 2.55, 2.55, 2.62, 2.65, 2.65, 2.69, 2.77, 2.84, 2.86, 2.95, 3.03]}, "next_atom_beyond_those_A": 3.27, "Voronoi_volume_A3": 14.8, "from_the_nearest_Cu_site_A": 0.19, "Bader_charge_e": -0.08}, "emptiest_Cu_site_before_it_was_emptied": {"height_A": 0.87, "neighbours_A": {"Cu": [2.44, 2.45, 2.45, 2.5, 2.5, 2.53, 2.53, 2.56, 2.71, 2.71, 2.79, 2.79]}, "next_atom_beyond_those_A": 3.19, "Voronoi_volume_A3": 12.0}, "nearest_atom_to_that_site_now_A": 2.19, "Ag_to_that_A": 2.37, "over_the_lowest_form_eV": {"r²SCAN": 0.26}}, {"form": "F", "Ag": {"height_A": 1.01, "neighbours_A": {"Cu": [2.51, 2.51, 2.55, 2.55, 2.58, 2.59, 2.6, 2.6, 2.66, 2.66]}, "next_atom_beyond_those_A": 3.42, "Voronoi_volume_A3": 14.0, "from_the_nearest_Cu_site_A": 0.3, "Bader_charge_e": -0.14}, "emptiest_Cu_site_before_it_was_emptied": {"height_A": 0.87, "neighbours_A": {"Cu": [2.44, 2.45, 2.45, 2.5, 2.5, 2.53, 2.53, 2.56, 2.71, 2.71, 2.79, 2.79]}, "next_atom_beyond_those_A": 3.19, "Voronoi_volume_A3": 12.0}, "nearest_atom_to_that_site_now_A": 2.3, "Ag_to_that_A": 2.3, "over_the_lowest_form_eV": {"r²SCAN": 0.48}}, {"form": "G", "Ag": {"height_A": 1.12, "neighbours_A": {"Cu": [2.52, 2.52, 2.54, 2.55, 2.56, 2.58, 2.59, 2.59, 2.59, 2.62, 2.64]}, "next_atom_beyond_those_A": 3.43, "Voronoi_volume_A3": 12.6, "from_the_nearest_Cu_site_A": 0.03, "Bader_charge_e": -0.18}, "emptiest_Cu_site_before_it_was_emptied": {"height_A": 0.14, "neighbours_A": {"Cu": [2.41, 2.44, 2.49, 2.49, 2.53, 2.53, 2.54, 2.54, 2.55, 2.55, 2.56]}, "next_atom_beyond_those_A": 3.46, "Voronoi_volume_A3": 11.7}, "nearest_atom_to_that_site_now_A": 2.25, "Ag_to_that_A": 3.62, "over_the_lowest_form_eV": {"r²SCAN": 0.59}}, {"form": "H", "Ag": {"height_A": 1.1, "neighbours_A": {"Cu": [2.54, 2.54, 2.55, 2.56, 2.57, 2.58, 2.59, 2.59, 2.6, 2.62, 2.62]}, "next_atom_beyond_those_A": 3.48, "Voronoi_volume_A3": 12.7, "from_the_nearest_Cu_site_A": 0.11, "Bader_charge_e": -0.19}, "emptiest_Cu_site_before_it_was_emptied": {"height_A": 0.87, "neighbours_A": {"Cu": [2.44, 2.45, 2.45, 2.5, 2.5, 2.53, 2.53, 2.56, 2.71, 2.71, 2.79, 2.79]}, "next_atom_beyond_those_A": 3.19, "Voronoi_volume_A3": 12.0}, "nearest_atom_to_that_site_now_A": 2.31, "Ag_to_that_A": 3.53, "over_the_lowest_form_eV": {"r²SCAN": 0.64}}], "lowest_form_over_the_lowest_state_of_Ag_here_eV": {"r²SCAN": 0.64, "PBEsol": 0.7, "RPBE": 0.55}, "main_hops": [{"hop": 1, "between_forms": ["E", "E"], "atoms_that_move_A": [["Ag", 2.21]], "Ag_at_the_top": {"height_A": 0.79, "neighbours_A": {"Cu": [2.42, 2.47, 2.63, 2.66, 2.66, 2.7, 2.77, 2.77]}, "next_atom_beyond_those_A": 3.26, "Voronoi_volume_A3": 16.5, "Bader_charge_e": -0.01}, "top_over_its_two_ends_eV": {"r²SCAN": [0.36, 0.36]}, "top_over_the_lowest_form_eV": {"r²SCAN": 0.61}}, {"hop": 2, "between_forms": ["D", "F"], "atoms_that_move_A": [["Ag", 2.09]], "Ag_at_the_top": {"height_A": 0.37, "neighbours_A": {"Cu": [2.46, 2.46, 2.46, 2.46, 2.73, 2.73, 2.8, 2.86, 2.86]}, "next_atom_beyond_those_A": 3.18, "Voronoi_volume_A3": 15.3, "Bader_charge_e": -0.07}, "top_over_its_two_ends_eV": {"r²SCAN": [0.62, 0.34]}, "top_over_the_lowest_form_eV": {"r²SCAN": 0.83}}, {"hop": 3, "between_forms": ["one that isn't listed", "G"], "atoms_that_move_A": [["Cu", 2.4]], "Cu_at_the_top": {"height_A": 0.48, "neighbours_A": {"Cu": [2.3, 2.34, 2.34, 2.4, 2.49, 2.8, 2.88], "Ag": [2.57]}, "next_atom_beyond_those_A": 2.94, "Voronoi_volume_A3": 13.6, "Bader_charge_e": 0.06}, "top_over_the_lowest_form_eV": {"r²SCAN": 0.89}}, {"hop": 4, "between_forms": ["one that isn't listed", "one that isn't listed"], "atoms_that_move_A": [["Cu", 2.53]], "Cu_at_the_top": {"height_A": 0.61, "neighbours_A": {"Cu": [2.28, 2.38, 2.47, 2.53, 2.67, 2.69, 2.72], "Ag": [2.54]}, "next_atom_beyond_those_A": 3.07, "Voronoi_volume_A3": 14.7, "Bader_charge_e": 0.09}, "top_over_the_lowest_form_eV": {"r²SCAN": 0.91}}, {"hop": 5, "between_forms": ["one that isn't listed", "H"], "atoms_that_move_A": [["Cu", 2.04]], "Cu_at_the_top": {"height_A": 1.1, "neighbours_A": {"Cu": [2.32, 2.36, 2.37, 2.46, 2.52, 2.66], "Ag": [2.62]}, "next_atom_beyond_those_A": 2.94, "Voronoi_volume_A3": 14.4, "Bader_charge_e": 0.08}, "top_over_the_lowest_form_eV": {"r²SCAN": 0.91}}, {"hop": 6, "between_forms": ["G", "H"], "atoms_that_move_A": [["Cu", 2.21]], "Cu_at_the_top": {"height_A": 0.15, "neighbours_A": {"Cu": [2.4, 2.41, 2.41, 2.41, 2.63, 2.64, 2.85, 2.89, 2.9, 2.93]}, "next_atom_beyond_those_A": 3.19, "Voronoi_volume_A3": 14.7, "Bader_charge_e": 0.07}, "top_over_its_two_ends_eV": {"r²SCAN": [0.35, 0.3]}, "top_over_the_lowest_form_eV": {"r²SCAN": 0.94}}], "lowest_route_along_[1-10]": {"hops_in_a_repeat": 5, "repeat_A": {"[1-10]": 2.53, "[11-1]": 0.0}, "highest_hop": 1, "migration_barrier_eV": {"r²SCAN": 0.61, "PBEsol": 0.72, "RPBE": 0.52}}, "lowest_route_along_[11-1]": {"hops_in_a_repeat": 23, "repeat_A": {"[1-10]": 0.0, "[11-1]": 6.19}, "highest_hop": 6, "migration_barrier_eV": {"r²SCAN": 0.94, "PBEsol": 0.97, "RPBE": 0.78}}}, {"defect": "Ag as an interstitial, or on a site beside an interstitial Cu atom", "searched": {"PET-MAD": {"starts": 193, "forms": 66, "paths": 672}, "r²SCAN": {"forms": 16, "paths": 11, "further_tops_looked_at": 19}}, "forms": [{"form": "A", "Ag": {"height_A": 0.85, "neighbours_A": {"Cu": [2.54, 2.57, 2.58, 2.6, 2.61, 2.63, 2.63, 2.64, 2.87, 2.96, 2.99, 3.05, 3.13]}, "next_atom_beyond_those_A": 3.38, "Voronoi_volume_A3": 14.1, "from_the_nearest_Cu_site_A": 0.07, "Bader_charge_e": -0.08}, "Cu_atom_farthest_off_a_site": {"height_A": 0.12, "neighbours_A": {"Cu": [2.21, 2.22, 2.33, 2.34, 2.36, 2.47, 2.47, 2.51, 2.65, 2.82]}, "next_atom_beyond_those_A": 3.35, "Voronoi_volume_A3": 10.8, "from_the_nearest_Cu_site_A": 1.32}, "Ag_to_that_A": 3.58, "host_atoms_well_off_their_sites": 2, "over_the_lowest_form_eV": {"r²SCAN": 0.0}}, {"form": "B", "Ag": {"height_A": 3.02, "neighbours_A": {"Cu": [2.54, 2.57, 2.58, 2.6, 2.61, 2.63, 2.64, 2.64, 2.87, 2.95, 2.98, 3.05, 3.13]}, "next_atom_beyond_those_A": 3.39, "Voronoi_volume_A3": 14.1, "from_the_nearest_Cu_site_A": 0.32, "Bader_charge_e": -0.08}, "Cu_atom_farthest_off_a_site": {"height_A": 0.43, "neighbours_A": {"Cu": [2.43, 2.46, 2.5, 2.5, 2.51, 2.51, 2.53, 2.53, 2.57, 2.6, 2.62]}, "next_atom_beyond_those_A": 3.42, "Voronoi_volume_A3": 11.9, "from_the_nearest_Cu_site_A": 1.27}, "Ag_to_that_A": 5.07, "host_atoms_well_off_their_sites": 6, "over_the_lowest_form_eV": {"r²SCAN": 0.02}}, {"form": "C", "Ag": {"height_A": 1.59, "neighbours_A": {"Cu": [2.57, 2.6, 2.61, 2.61, 2.66, 2.67, 2.68, 2.69, 2.69, 2.73, 2.73, 2.8, 3.02]}, "next_atom_beyond_those_A": 3.5, "Voronoi_volume_A3": 13.6, "from_the_nearest_Cu_site_A": 0.1, "Bader_charge_e": -0.11}, "Cu_atom_farthest_off_a_site": {"height_A": 0.11, "neighbours_A": {"Cu": [2.2, 2.23, 2.28, 2.4, 2.44, 2.44, 2.46, 2.46, 2.82], "Ag": [2.73]}, "next_atom_beyond_those_A": 3.22, "Voronoi_volume_A3": 10.8, "from_the_nearest_Cu_site_A": 1.44}, "Ag_to_that_A": 2.73, "host_atoms_well_off_their_sites": 2, "over_the_lowest_form_eV": {"r²SCAN": 0.04}}, {"form": "D", "Ag": {"height_A": 0.15, "neighbours_A": {"Cu": [2.57, 2.58, 2.59, 2.59, 2.61, 2.61, 2.62, 2.65, 2.65, 2.66, 2.77]}, "next_atom_beyond_those_A": 3.46, "Voronoi_volume_A3": 13.6, "from_the_nearest_Cu_site_A": 0.33, "Bader_charge_e": -0.14}, "Cu_atom_farthest_off_a_site": {"height_A": 0.11, "neighbours_A": {"Cu": [2.21, 2.22, 2.3, 2.37, 2.37, 2.44, 2.47, 2.47, 2.75, 2.81]}, "next_atom_beyond_those_A": 3.34, "Voronoi_volume_A3": 10.8, "from_the_nearest_Cu_site_A": 1.41}, "Ag_to_that_A": 4.43, "host_atoms_well_off_their_sites": 2, "over_the_lowest_form_eV": {"r²SCAN": 0.13}}, {"form": "E", "Ag": {"height_A": 1.03, "neighbours_A": {"Cu": [2.59, 2.6, 2.61, 2.61, 2.62, 2.63, 2.67, 2.69, 2.7, 2.83, 2.88, 2.93, 3.15]}, "next_atom_beyond_those_A": 3.31, "Voronoi_volume_A3": 13.9, "from_the_nearest_Cu_site_A": 0.16, "Bader_charge_e": -0.07}, "Cu_atom_farthest_off_a_site": {"height_A": 0.37, "neighbours_A": {"Cu": [2.22, 2.23, 2.27, 2.35, 2.41, 2.5, 2.62, 2.64], "Ag": [2.7]}, "next_atom_beyond_those_A": 3.03, "Voronoi_volume_A3": 11.4, "from_the_nearest_Cu_site_A": 1.32}, "Ag_to_that_A": 2.7, "host_atoms_well_off_their_sites": 3, "over_the_lowest_form_eV": {"r²SCAN": 0.38}}, {"form": "F", "Ag": {"height_A": 0.01, "neighbours_A": {"Cu": [2.33, 2.45, 2.47, 2.51, 2.53, 2.56, 2.57, 2.66, 2.68, 2.7, 2.9, 2.92]}, "next_atom_beyond_those_A": 3.27, "Voronoi_volume_A3": 12.2, "from_the_nearest_Cu_site_A": 1.09, "Bader_charge_e": -0.2}, "Cu_atom_farthest_off_a_site": {"height_A": 2.21, "neighbours_A": {"Cu": [2.18, 2.31, 2.35, 2.39, 2.45, 2.55, 2.62, 2.67, 2.73], "Ag": [2.33]}, "next_atom_beyond_those_A": 3.27, "Voronoi_volume_A3": 11.1, "from_the_nearest_Cu_site_A": 1.4}, "Ag_to_that_A": 2.33, "host_atoms_well_off_their_sites": 6, "over_the_lowest_form_eV": {"r²SCAN": 0.76}}], "lowest_form_over_the_lowest_state_of_Ag_here_eV": {"r²SCAN": 1.1, "PBEsol": 1.19, "RPBE": 0.98}, "main_hops": [{"hop": 1, "between_forms": ["one that isn't listed", "one that isn't listed"], "atoms_that_move_A": [["Cu", 1.97]], "Cu_at_the_top": {"height_A": 0.93, "neighbours_A": {"Cu": [2.17, 2.22, 2.31, 2.31, 2.34, 2.58, 2.58]}, "next_atom_beyond_those_A": 2.85, "Voronoi_volume_A3": 11.3, "Bader_charge_e": -0.03}, "top_over_the_lowest_form_eV": {"r²SCAN": 0.69}}, {"hop": 2, "between_forms": ["E", "E"], "atoms_that_move_A": [["Cu", 2.82], ["Cu", 2.82], ["Ag", 2.56], ["Cu", 0.91], ["Cu", 0.91]], "Ag_at_the_top": {"height_A": 1.35, "neighbours_A": {"Cu": [2.42, 2.42, 2.42, 2.45, 2.46]}, "next_atom_beyond_those_A": 2.83, "Voronoi_volume_A3": 14.3, "Bader_charge_e": -0.06}, "top_over_its_two_ends_eV": {"r²SCAN": [0.37, 0.37]}, "top_over_the_lowest_form_eV": {"r²SCAN": 0.75}}, {"hop": 3, "between_forms": ["one that isn't listed", "one that isn't listed"], "atoms_that_move_A": [["Cu", 2.04], ["Ag", 1.73], ["Cu", 0.92], ["Cu", 0.88]], "Ag_at_the_top": {"height_A": 0.37, "neighbours_A": {"Cu": [2.33, 2.39, 2.41, 2.49, 2.51, 2.59, 2.62, 2.73]}, "next_atom_beyond_those_A": 2.97, "Voronoi_volume_A3": 13.1, "Bader_charge_e": -0.13}, "top_over_the_lowest_form_eV": {"r²SCAN": 1.04}}, {"hop": 4, "between_forms": ["one that isn't listed", "one that isn't listed"], "atoms_that_move_A": [["Cu", 2.17], ["Ag", 1.7], ["Cu", 0.93], ["Cu", 0.89]], "Ag_at_the_top": {"height_A": 0.98, "neighbours_A": {"Cu": [2.29, 2.4, 2.43, 2.45, 2.46]}, "next_atom_beyond_those_A": 2.81, "Voronoi_volume_A3": 13.1, "Bader_charge_e": -0.11}, "top_over_the_lowest_form_eV": {"r²SCAN": 1.05}}, {"hop": 5, "between_forms": ["one that isn't listed", "one that isn't listed"], "atoms_that_move_A": [["Ag", 2.32], ["Cu", 2.31], ["Cu", 1.13], ["Cu", 0.8]], "Ag_at_the_top": {"height_A": 1.17, "neighbours_A": {"Cu": [2.31, 2.41, 2.42, 2.53, 2.55, 2.58, 2.6, 2.66]}, "next_atom_beyond_those_A": 2.97, "Voronoi_volume_A3": 13.0, "Bader_charge_e": -0.15}, "top_over_the_lowest_form_eV": {"r²SCAN": 1.05}}, {"hop": 6, "between_forms": ["D", "F"], "atoms_that_move_A": [["Cu", 1.8], ["Cu", 1.77], ["Cu", 1.31], ["Cu", 1.29], ["Ag", 1.26], ["Cu", 1.26], ["Cu", 1.22], ["Cu", 1.16], ["Cu", 1.03], ["Cu", 0.97]], "Ag_at_the_top": {"height_A": 0.2, "neighbours_A": {"Cu": [2.42, 2.44, 2.45, 2.5, 2.59, 2.59, 2.63, 2.72, 2.77, 2.77]}, "next_atom_beyond_those_A": 3.05, "Voronoi_volume_A3": 13.2, "Bader_charge_e": -0.15}, "top_over_its_two_ends_eV": {"r²SCAN": [0.93, 0.3]}, "top_over_the_lowest_form_eV": {"r²SCAN": 1.06}}], "lowest_route_along_[1-10]": {"hops_in_a_repeat": 6, "repeat_A": {"[1-10]": 2.53, "[11-1]": 0.0}, "highest_hop": 2, "migration_barrier_eV": {"r²SCAN": 0.75, "PBEsol": 0.82, "RPBE": 0.65}}, "lowest_route_along_[11-1]": {"highest_hop": 6, "migration_barrier_eV": {"r²SCAN": 1.06, "PBEsol": 1.09, "RPBE": 0.9}}}], "result": {"in the perfect crystal": {"carried_in_r²SCAN_by": "Ag in place of Cu, with one Cu vacancy", "activation_energy_eV": {"r²SCAN": 1.8, "PBEsol": 1.92, "RPBE": 1.56}}, "along [1-10]": {"carried_in_r²SCAN_by": "Ag in place of Cu, with one Cu vacancy", "activation_energy_eV": {"r²SCAN": 1.25, "PBEsol": 1.42, "RPBE": 1.07}}, "along [11-1]": {"carried_in_r²SCAN_by": "Ag in place of Cu, with one Cu vacancy", "activation_energy_eV": {"r²SCAN": 1.58, "PBEsol": 1.67, "RPBE": 1.34}}, "segregation_energy_eV_negative_if_bound": {"r²SCAN": -0.27, "PBEsol": -0.24, "RPBE": -0.22}, "easiest_top_over_the_lowest_state_in_the_perfect_crystal_eV": {"r²SCAN": 0.98, "PBEsol": 1.18, "RPBE": 0.85}, "easiest_direction_less_the_perfect_crystal_eV": {"r²SCAN": -0.55, "PBEsol": -0.5, "RPBE": -0.49}, "agreement": "The methods agree on the sign. In r²SCAN, PBEsol and RPBE the activation energy is lower along the boundary. They span 0.06 eV, or 11% of the largest.", "with_the_segregation_energy_counted": {"about": "That difference plus the segregation energy is the change in the activation energy of the flux of Ag, while it's dilute and in equilibrium with the perfect crystal. A strongly bound one soon fills its sites, and then gains less.", "easiest_direction_less_the_perfect_crystal_eV": {"r²SCAN": -0.82, "PBEsol": -0.74, "RPBE": -0.71}, "agreement": "The methods agree on the sign. In r²SCAN, PBEsol and RPBE that flux has a lower activation energy along the boundary. They span 0.11 eV, or 13% of the largest."}, "log10_rates": {"about": "The common logarithm of (kT/h) exp(−E/kT), per second, with that activation energy as E. The prefactor is assumed, and entropies and correlation are left out, so it may be off by a few powers of ten.", "at_100_C": {"easiest direction": {"r²SCAN": -4.0, "PBEsol": -6.3, "RPBE": -1.6, "spread": 4.7}, "perfect crystal": {"r²SCAN": -11.4, "PBEsol": -13.0, "RPBE": -8.2, "spread": 4.8}}, "at_400_C": {"easiest direction": {"r²SCAN": 3.8, "PBEsol": 2.5, "RPBE": 5.1, "spread": 2.6}, "perfect crystal": {"r²SCAN": -0.3, "PBEsol": -1.2, "RPBE": 1.5, "spread": 2.7}}}}, "structures": {"of": "Ag in place of Cu, with one Cu vacancy, at the boundary, relaxed in r²SCAN", "cell_A": [[5.0567, 6.1932, 0.0], [-5.0567, 6.1932, 0.0], [0.0, 0.0, 42.5377]], "boundary_at_z_A": 21.27, "symbols": "Cu Cu Cu Cu Cu Cu Cu Cu Cu Cu Cu Cu Cu Cu Cu Cu Cu Cu Cu Cu Cu Cu Cu Cu Cu Cu Cu Cu Cu Cu Cu Cu Cu Cu Cu Cu Cu Cu Cu Cu Cu Cu Cu Cu Cu Cu Cu Cu Cu Cu Cu Cu Cu Cu Cu Cu Cu Cu Cu Cu Cu Cu Cu Cu Cu Cu Cu Cu Cu Cu Cu Cu Cu Cu Cu Cu Cu Cu Cu Cu Cu Cu Cu Cu Cu Cu Cu Cu Cu Cu Cu Cu Cu Cu Cu Cu Cu Cu Cu Cu Cu Cu Cu Cu Cu Cu Cu Cu Cu Cu Cu Cu Cu Cu Cu Cu Cu Cu Cu Cu Cu Cu Cu Cu Cu Cu Cu Cu Cu Cu Cu Cu Cu Cu Cu Cu Cu Cu Cu Cu Cu Cu Cu Cu Cu Cu Cu Cu Cu Cu Cu Cu Cu Cu Cu Cu Cu Cu Cu Cu Cu Cu Cu Cu Cu Cu Cu Cu Cu Cu Cu Cu Cu Cu Cu Cu Cu Cu Cu Cu Cu Cu Cu Cu Cu Cu Cu Cu Cu Cu Cu Cu Cu Cu Cu Cu Cu Cu Cu Cu Cu Cu Cu Cu Cu Cu Cu Cu Cu Cu Cu Cu Cu Cu Cu Cu Cu Cu Cu Cu Cu Cu Cu Cu Cu Cu Cu Cu Cu Cu Ag", "lowest_form_A": [[-1.26, 10.34, 0.87], [-2.53, 6.25, 0.92], [-2.53, 9.82, 40.98], [-1.26, 11.95, 41.42], [-1.26, 8.12, 42.4], [1.26, 4.15, 0.87], [0.0, 0.06, 0.92], [0.0, 3.63, 40.98], [1.26, 5.76, 41.42], [1.26, 1.93, 42.4], [1.26, 10.34, 0.87], [0.0, 6.25, 0.92], [0.0, 9.82, 40.98], [1.26, 11.95, 41.42], [1.26, 8.12, 42.4], [3.79, 10.34, 0.87], [2.53, 6.25, 0.92], [2.53, 9.82, 40.98], [3.79, 11.95, 41.42], [3.79, 8.12, 42.4], [-2.52, 8.52, 2.03], [-1.26, 6.57, 2.96], [-2.52, 10.68, 3.25], [-1.26, 8.71, 4.22], [-2.52, 6.65, 5.03], [-1.26, 10.78, 5.57], [-2.52, 8.74, 6.41], [-1.26, 6.67, 7.17], [-2.52, 10.8, 7.82], [-1.26, 8.74, 8.59], [-2.52, 6.68, 9.33], [-1.26, 10.81, 10.03], [-2.52, 8.74, 10.78], [-1.25, 6.68, 11.52], [-2.52, 10.81, 12.22], [-1.25, 8.75, 12.98], [-2.52, 6.68, 13.7], [-1.25, 10.81, 14.41], [-2.52, 8.75, 15.18], [-1.25, 6.69, 15.88], [-2.52, 10.82, 16.58], [-1.25, 8.76, 17.41], [-2.52, 6.7, 18.05], [-1.25, 10.82, 18.75], [-2.52, 8.8, 19.71], [-1.26, 6.65, 20.17], [-1.23, 10.54, 21.15], [-1.26, 8.28, 22.06], [-2.52, 12.37, 22.2], [-2.52, 10.08, 23.26], [-1.29, 11.98, 24.23], [-1.27, 9.87, 25.48], [-2.53, 11.93, 26.3], [-1.29, 7.79, 26.86], [-2.54, 9.84, 27.67], [-1.26, 11.92, 28.41], [-2.54, 7.79, 29.1], [-1.27, 9.85, 29.85], [-2.53, 11.92, 30.58], [-1.27, 7.79, 31.29], [-2.53, 9.85, 32.04], [-1.27, 11.92, 32.77], [-2.53, 7.79, 33.49], [-1.27, 9.86, 34.24], [-2.53, 11.92, 34.96], [-1.27, 7.79, 35.67], [-2.53, 9.86, 36.45], [-1.27, 11.92, 37.14], [-2.53, 7.8, 37.85], [-1.27, 9.86, 38.68], [-2.53, 11.91, 39.3], [-1.27, 7.8, 40.01], [0.0, 2.33, 2.03], [1.27, 0.38, 2.96], [0.0, 4.48, 3.25], [1.27, 2.51, 4.22], [0.01, 0.46, 5.03], [1.27, 4.59, 5.57], [0.01, 2.55, 6.41], [1.27, 0.48, 7.17], [0.01, 4.61, 7.82], [1.27, 2.55, 8.6], [0.01, 0.48, 9.33], [1.27, 4.61, 10.03], [0.01, 2.55, 10.78], [1.27, 0.49, 11.51], [0.01, 4.62, 12.22], [1.27, 2.55, 12.98], [0.01, 0.49, 13.7], [1.27, 4.62, 14.41], [0.01, 2.56, 15.18], [1.27, 0.5, 15.88], [0.01, 4.62, 16.58], [1.28, 2.56, 17.41], [0.02, 0.51, 18.05], [1.27, 4.63, 18.73], [0.02, 2.61, 19.71], [1.28, 0.44, 20.18], [1.28, 4.34, 21.12], [1.26, 2.1, 22.01], [0.01, 6.17, 22.2], [0.03, 3.84, 23.29], [1.27, 5.8, 24.23], [-0.12, 1.67, 24.51], [1.23, 3.68, 25.5], [-0.02, 5.74, 26.31], [1.23, 1.61, 26.89], [-0.02, 3.65, 27.68], [1.25, 5.73, 28.43], [-0.01, 1.6, 29.1], [1.25, 3.66, 29.86], [-0.01, 5.73, 30.59], [1.25, 1.6, 31.3], [-0.01, 3.66, 32.04], [1.26, 5.73, 32.77], [-0.01, 1.6, 33.49], [1.26, 3.66, 34.24], [-0.0, 5.73, 34.96], [1.26, 1.6, 35.67], [-0.0, 3.66, 36.45], [1.26, 5.72, 37.14], [-0.0, 1.6, 37.85], [1.26, 3.66, 38.67], [-0.0, 5.72, 39.3], [1.26, 1.6, 40.01], [0.0, 8.52, 2.03], [1.27, 6.57, 2.96], [0.0, 10.68, 3.25], [1.27, 8.71, 4.22], [0.01, 6.65, 5.03], [1.27, 10.78, 5.57], [0.01, 8.74, 6.41], [1.27, 6.67, 7.16], [0.01, 10.8, 7.82], [1.27, 8.74, 8.6], [0.01, 6.68, 9.33], [1.27, 10.81, 10.03], [0.01, 8.74, 10.78], [1.27, 6.68, 11.52], [0.01, 10.81, 12.22], [1.27, 8.75, 12.98], [0.01, 6.68, 13.7], [1.27, 10.81, 14.41], [0.01, 8.75, 15.19], [1.28, 6.69, 15.89], [0.01, 10.82, 16.59], [1.28, 8.75, 17.42], [0.01, 6.7, 18.05], [1.28, 10.81, 18.75], [0.01, 8.8, 19.72], [1.28, 6.68, 20.16], [1.27, 10.51, 21.15], [1.26, 8.28, 22.14], [0.07, 12.37, 22.32], [0.01, 10.1, 23.31], [-0.0, 7.9, 24.49], [1.25, 9.9, 25.45], [0.03, 11.95, 26.21], [1.25, 7.81, 26.82], [-0.01, 9.86, 27.64], [1.25, 11.92, 28.4], [-0.01, 7.79, 29.07], [1.25, 9.85, 29.84], [-0.01, 11.92, 30.59], [1.26, 7.79, 31.28], [-0.01, 9.85, 32.04], [1.26, 11.92, 32.78], [-0.0, 7.79, 33.48], [1.26, 9.86, 34.24], [-0.0, 11.92, 34.96], [1.26, 7.79, 35.67], [-0.0, 9.86, 36.45], [1.26, 11.92, 37.14], [-0.0, 7.8, 37.85], [1.26, 9.86, 38.68], [-0.0, 11.91, 39.3], [1.26, 7.8, 40.01], [2.53, 8.52, 2.03], [3.8, 6.57, 2.96], [2.53, 10.68, 3.25], [3.8, 8.71, 4.22], [2.54, 6.65, 5.03], [3.8, 10.78, 5.57], [2.54, 8.74, 6.41], [3.8, 6.67, 7.16], [2.54, 10.8, 7.82], [3.8, 8.74, 8.59], [2.54, 6.68, 9.33], [3.8, 10.81, 10.03], [2.54, 8.74, 10.78], [3.8, 6.68, 11.51], [2.54, 10.81, 12.22], [3.8, 8.75, 12.98], [2.54, 6.68, 13.7], [3.8, 10.81, 14.41], [2.54, 8.75, 15.19], [3.8, 6.69, 15.88], [2.54, 10.81, 16.59], [3.8, 8.76, 17.41], [2.55, 6.71, 18.06], [3.8, 10.82, 18.75], [2.54, 8.8, 19.73], [3.83, 6.67, 20.19], [3.8, 10.5, 21.16], [3.8, 8.26, 22.14], [2.52, 12.34, 22.25], [2.51, 10.09, 23.31], [3.85, 11.9, 24.22], [2.49, 7.9, 24.5], [3.76, 9.84, 25.49], [2.5, 11.91, 26.24], [3.78, 7.79, 26.84], [2.51, 9.84, 27.66], [3.77, 11.92, 28.42], [2.52, 7.79, 29.07], [3.77, 9.85, 29.86], [2.52, 11.92, 30.59], [3.78, 7.79, 31.3], [2.52, 9.85, 32.04], [3.78, 11.92, 32.77], [2.52, 7.79, 33.48], [3.78, 9.86, 34.24], [2.52, 11.92, 34.96], [3.79, 7.79, 35.67], [2.52, 9.86, 36.45], [3.79, 11.92, 37.14], [2.53, 7.8, 37.85], [3.79, 9.86, 38.68], [2.53, 11.91, 39.3], [3.79, 7.8, 40.01], [-2.65, 7.75, 24.44]], "top_of_the_easiest_route_A": [[-1.26, 10.34, 0.87], [-2.53, 6.25, 0.92], [-2.53, 9.82, 40.98], [-1.26, 11.95, 41.42], [-1.26, 8.12, 42.4], [1.26, 4.15, 0.87], [0.0, 0.06, 0.92], [0.0, 3.63, 40.98], [1.26, 5.76, 41.42], [1.26, 1.93, 42.4], [1.26, 10.34, 0.87], [0.0, 6.25, 0.92], [0.0, 9.82, 40.98], [1.26, 11.95, 41.42], [1.26, 8.12, 42.4], [3.79, 10.34, 0.87], [2.53, 6.25, 0.92], [2.53, 9.82, 40.98], [3.79, 11.95, 41.42], [3.79, 8.12, 42.4], [-2.53, 8.51, 2.02], [-1.26, 6.56, 2.95], [-2.52, 10.67, 3.25], [-1.26, 8.69, 4.21], [-2.53, 6.63, 5.02], [-1.26, 10.76, 5.56], [-2.53, 8.71, 6.39], [-1.26, 6.64, 7.15], [-2.53, 10.76, 7.8], [-1.26, 8.71, 8.57], [-2.53, 6.64, 9.31], [-1.26, 10.76, 10.0], [-2.53, 8.7, 10.76], [-1.26, 6.63, 11.48], [-2.53, 10.76, 12.2], [-1.26, 8.69, 12.94], [-2.53, 6.63, 13.66], [-1.27, 10.75, 14.38], [-2.53, 8.69, 15.13], [-1.27, 6.63, 15.83], [-2.53, 10.75, 16.56], [-1.26, 8.69, 17.32], [-2.53, 6.62, 17.99], [-1.26, 10.75, 18.74], [-2.53, 8.72, 19.5], [-1.29, 6.58, 20.13], [-1.27, 10.29, 21.14], [-2.53, 12.2, 22.11], [-2.54, 10.17, 23.46], [-1.23, 12.12, 24.17], [-2.54, 7.97, 24.76], [-1.25, 9.99, 25.55], [-2.54, 12.04, 26.28], [-1.26, 7.91, 26.95], [-2.53, 9.96, 27.72], [-1.27, 12.02, 28.45], [-2.53, 7.88, 29.15], [-1.27, 9.94, 29.9], [-2.53, 12.0, 30.62], [-1.27, 7.87, 31.34], [-2.53, 9.92, 32.08], [-1.27, 11.98, 32.8], [-2.53, 7.85, 33.52], [-1.26, 9.91, 34.27], [-2.53, 11.97, 34.98], [-1.26, 7.84, 35.69], [-2.53, 9.89, 36.47], [-1.26, 11.95, 37.15], [-2.53, 7.82, 37.86], [-1.26, 9.88, 38.69], [-2.53, 11.92, 39.31], [-1.26, 7.8, 40.02], [0.0, 2.32, 2.02], [1.27, 0.36, 2.95], [0.0, 4.47, 3.25], [1.27, 2.5, 4.21], [0.0, 0.43, 5.02], [1.27, 4.56, 5.56], [0.0, 2.52, 6.39], [1.27, 0.44, 7.15], [0.0, 4.57, 7.8], [1.26, 2.51, 8.57], [0.0, 0.44, 9.31], [1.26, 4.57, 10.0], [-0.0, 2.51, 10.76], [1.26, 0.44, 11.48], [-0.0, 4.57, 12.2], [1.26, 2.5, 12.94], [-0.0, 0.43, 13.66], [1.26, 4.56, 14.38], [-0.01, 2.5, 15.14], [1.26, 0.43, 15.84], [-0.01, 4.56, 16.56], [1.25, 2.5, 17.32], [0.0, 0.43, 18.01], [1.25, 4.55, 18.74], [0.01, 2.48, 19.59], [1.28, 0.39, 20.13], [1.27, 4.1, 21.14], [-0.06, 6.0, 22.11], [0.01, 3.83, 23.33], [1.22, 5.92, 24.17], [0.01, 1.77, 24.69], [1.24, 3.8, 25.55], [-0.02, 5.85, 26.3], [1.25, 1.72, 26.95], [-0.01, 3.77, 27.72], [1.26, 5.83, 28.45], [-0.01, 1.69, 29.14], [1.26, 3.75, 29.9], [-0.0, 5.81, 30.62], [1.26, 1.67, 31.34], [-0.0, 3.73, 32.08], [1.26, 5.79, 32.8], [-0.0, 1.66, 33.52], [1.26, 3.71, 34.27], [0.0, 5.77, 34.98], [1.26, 1.64, 35.69], [0.0, 3.7, 36.47], [1.26, 5.75, 37.15], [0.0, 1.63, 37.86], [1.26, 3.68, 38.69], [0.0, 5.73, 39.31], [1.27, 1.61, 40.02], [0.0, 8.51, 2.02], [1.27, 6.56, 2.95], [0.0, 10.67, 3.25], [1.27, 8.69, 4.21], [0.0, 6.63, 5.02], [1.27, 10.76, 5.56], [0.0, 8.71, 6.39], [1.27, 6.64, 7.15], [0.0, 10.77, 7.8], [1.26, 8.71, 8.57], [0.0, 6.64, 9.31], [1.26, 10.76, 10.0], [-0.0, 8.7, 10.76], [1.26, 6.63, 11.48], [-0.0, 10.76, 12.2], [1.26, 8.69, 12.94], [-0.0, 6.63, 13.66], [1.26, 10.75, 14.38], [0.0, 8.69, 15.14], [1.26, 6.62, 15.85], [0.0, 10.75, 16.56], [1.26, 8.68, 17.35], [-0.01, 6.62, 18.01], [1.26, 10.72, 18.74], [-0.02, 8.68, 19.59], [1.24, 6.6, 20.15], [1.21, 10.18, 21.11], [1.21, 8.06, 22.36], [0.05, 12.2, 22.11], [-0.02, 10.02, 23.33], [1.29, 12.07, 24.18], [-0.03, 7.96, 24.69], [1.26, 9.97, 25.52], [0.01, 12.05, 26.3], [1.26, 7.9, 26.93], [0.0, 9.96, 27.72], [1.26, 12.02, 28.46], [0.0, 7.89, 29.14], [1.26, 9.94, 29.9], [-0.0, 12.0, 30.62], [1.26, 7.87, 31.34], [-0.0, 9.92, 32.08], [1.26, 11.98, 32.8], [-0.0, 7.85, 33.52], [1.26, 9.91, 34.27], [-0.0, 11.97, 34.98], [1.26, 7.84, 35.69], [0.0, 9.89, 36.47], [1.26, 11.95, 37.15], [0.0, 7.82, 37.86], [1.26, 9.88, 38.69], [0.0, 11.92, 39.31], [1.27, 7.8, 40.02], [2.53, 8.51, 2.02], [3.8, 6.56, 2.95], [2.53, 10.67, 3.25], [3.8, 8.69, 4.21], [2.53, 6.63, 5.02], [3.8, 10.76, 5.56], [2.53, 8.71, 6.39], [3.79, 6.64, 7.15], [2.53, 10.77, 7.8], [3.79, 8.71, 8.57], [2.53, 6.64, 9.31], [3.79, 10.76, 10.0], [2.53, 8.7, 10.75], [3.79, 6.63, 11.48], [2.53, 10.76, 12.19], [3.79, 8.69, 12.94], [2.53, 6.63, 13.67], [3.79, 10.75, 14.38], [2.52, 8.69, 15.14], [3.79, 6.62, 15.85], [2.52, 10.75, 16.56], [3.78, 8.68, 17.35], [2.52, 6.62, 18.02], [3.78, 10.73, 18.74], [2.52, 8.67, 19.63], [3.81, 6.59, 20.15], [3.84, 10.18, 21.11], [3.83, 8.06, 22.36], [2.52, 11.91, 22.07], [2.52, 9.94, 23.35], [3.76, 12.07, 24.18], [2.52, 7.93, 24.7], [3.79, 9.97, 25.52], [2.52, 12.04, 26.31], [3.78, 7.9, 26.93], [2.52, 9.96, 27.71], [3.79, 12.02, 28.46], [2.52, 7.88, 29.14], [3.79, 9.94, 29.9], [2.52, 12.0, 30.63], [3.79, 7.87, 31.34], [2.53, 9.92, 32.08], [3.79, 11.98, 32.8], [2.53, 7.85, 33.52], [3.79, 9.91, 34.27], [2.53, 11.97, 34.98], [3.79, 7.84, 35.69], [2.53, 9.89, 36.47], [3.79, 11.95, 37.15], [2.53, 7.82, 37.86], [3.79, 9.88, 38.69], [2.53, 11.92, 39.31], [3.8, 7.8, 40.02], [-2.54, 8.14, 22.06]]}, "notes_on_the_results": {"doubts": ["For Ag as an interstitial, or on a site beside an interstitial Cu atom, at the boundary: its highest hop along [1-10] moves 5 atoms at once, by 10.0 Å in all, in a cell only 8.0 Å wide, so its barrier may depend on that width.", "For Ag as an interstitial, or on a site beside an interstitial Cu atom, at the boundary: its highest hop along [11-1] moves 10 atoms at once, by 13.1 Å in all, in a cell only 8.0 Å wide, so its barrier may depend on that width."]}, "run_times": ["search for forms and paths on the learned potential PET-MAD, 23 runs (107 to 233 atoms): 2 to 5,897 s each on 8 vCPUs (AMD EPYC, AMD EPYC 9755, Intel Xeon).", "search for forms and paths on the learned potential PET-MAD, 3 runs (231 to 233 atoms): 40 to 12,126 s each on 16 vCPUs (AMD EPYC, Intel Xeon).", "force constants on the learned potential PET-MAD, from which DFT's optimiser starts, 39 runs (231 to 233 atoms): 81 to 481 s each on 8 vCPUs (AMD EPYC, AMD EPYC 9755, Intel Xeon).", "r²SCAN relaxations of forms, paths and saddles in the DFT code, 44 runs (231 to 233 atoms): 14 to 209 s each on one H100.", "r²SCAN single point, with a search for lower electronic states, in the DFT code, 27 runs (231 to 233 atoms): 103 to 140 s each on one H100.", "PBEsol stresses of the perfect crystal, for its lattice, in the DFT code (1 atoms): 4 s on 16 vCPUs (AMD EPYC).", "PBEsol single point, with a search for lower electronic states, in the DFT code, 12 runs (231 to 233 atoms): 42 to 53 s each on one H100.", "RPBE stresses of the perfect crystal, for its lattice, in the DFT code (1 atoms): 5 s on 16 vCPUs (AMD EPYC).", "RPBE single point, with a search for lower electronic states, in the DFT code, 12 runs (231 to 233 atoms): 44 to 52 s each on one H100.", "r²SCAN single point, with a search for lower electronic states, in the DFT code, 6 runs (107 to 232 atoms): 30 to 110 s each on one H200.", "PBEsol single point, with a search for lower electronic states, in the DFT code (232 atoms): 45 s on one H200.", "RPBE single point, with a search for lower electronic states, in the DFT code (232 atoms): 41 s on one H200.", "r²SCAN relaxations of forms, paths and saddles in the DFT code, 5 runs (107 to 108 atoms): 112 to 217 s each on 8 vCPUs (AMD EPYC).", "PBEsol single point, with a search for lower electronic states, in the DFT code, 4 runs (107 to 108 atoms): 311 to 349 s each on 8 vCPUs (AMD EPYC).", "RPBE single point, with a search for lower electronic states, in the DFT code, 4 runs (107 to 108 atoms): 305 to 349 s each on 8 vCPUs (AMD EPYC).", "r²SCAN single point, with a search for lower electronic states, in the DFT code (108 atoms): 371 s on 16 vCPUs (AMD EPYC)."]}